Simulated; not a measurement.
{"formula": "BaRh2Ge2", "space_group": "I4/mmm", "property": "vacancy", "of": {"defect": "Ge vacancy", "charge": 0}, "method": {"name": "r²SCAN supercell, relaxed in a fixed cell", "program": "dft", "known_error": "In 25 pure metals the vacancy's energy was 0.3 eV from the measured one on average and up to 1.1 eV off; no alloy or metallic compound was checked, and of magnetic compounds only two oxides, whose O vacancies were 0.3 and 0.9 eV too high."}, "notes": ["It is in a supercell of 50 atoms that repeats every 9.4 Å.", "In the compound the chemical potential of Ge is at most its element's, and wherever it is lower, the vacancy costs less by as much."], "caution": "The crystal's structure or ground state is in some doubt; see the notes after the results.", "structure": {"cell": {"a": 4.186, "c": 12.213}, "sites": [["Ba", "2a", 0, 0, 0], ["Rh", "4d", 0, 0.5, 0.25], ["Ge", "4e", 0, 0, 0.3513]], "relaxed_in": "r²SCAN", "starting_structure": "a calculated one from the Materials Project"}, "values": {"formation_energy_with_its_atom_put_in_its_element_eV": 2.79, "the_same_with_no_atom_moved_eV": 2.98, "element_as": "Ge (space group Fd-3m)", "change_of_net_moment_muB": 0.0}, "ground_state": {"method": "r²SCAN", "program": "dft", "energy_above_hull_meV_per_atom": 0, "magnetic_order": "none"}, "notes_on_the_results": {"notes": ["Relaxing moves the nearest atoms: 4 Rh by 0.04 Å inwards.", "A learned potential (PET-OMat) gave DFT its first guess, and found no other low minimum by pushing the atoms around this vacancy.", "The remaining notes are on the crystal's structure and ground state.", "Learned potentials relaxed some other structures of this formula and put them higher, and DFT didn't calculate them, so one may still be lower."]}, "run_times": {"this_property": ["The learned potential PET-OMat, relaxations of a supercell with a vacancy (49 atoms, 1 defect position): 24 s on 16 vCPUs (AMD EPYC).", "r²SCAN relaxation in a fixed cell, 2 runs (18 k-points, 4 steps): 46 s (50 atoms) and 58 s (49 atoms) on 16 vCPUs (AMD EPYC).", "r²SCAN single point, 5 runs: from 16 s (5 atoms, 1,500 k-points) to 3.9 min (49 atoms, 150 k-points) on 16 vCPUs (AMD EPYC), summing to 6.7 min.", "r²SCAN single point (5 atoms, 180 k-points): 11 s on 4 vCPUs (AMD EPYC).", "Together these used 2.4 vCPU-hours.", "Its runs, timed or not, include those on the perfect crystal, but not any shared ones behind its element's energy."]}}